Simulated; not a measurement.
{"formula": "KBiP2S6", "space_group": "P2_1", "property": "band gap", "method": {"name": "HSE06, without phonons or spin–orbit coupling, but for the values that name the coupling", "program": "dft", "known_error": "In our tests on 56 compounds of Tl, Pb or Bi, HSE06 without spin–orbit coupling missed the measured gap by 0.5 eV on average, and was usually too wide."}, "notes": ["HSE06's band edges were sought on its k-mesh, at points where the ground state's bands lie at or near their edges, and where its own levels pointed to a narrower gap. So a place that symmetry doesn't fix is usually taken from those bands, and is only rough.", "The change that spin–orbit coupling makes to the gap is from HSE06 made self-consistent with it.", "In our tests on 16 gaps under 4 eV, HSE06 with the coupling was 0.2 eV narrower than measured on average, and it can be 1 eV narrower in an ionic crystal.", "Coordinates of k are in the reciprocal axes of the conventional cell."], "values": {"band_gap_eV": 3.07, "gap_type": "indirect", "valence_top_at": "zone-boundary point k = (0.5, 0, 0)", "conduction_bottom_at": "near k = (0.3, 0, 0.39)", "least_direct_gap_eV": 3.16, "least_direct_gap_at": "zone-boundary point k = (0.5, 0, 0)", "band_gap_with_spin_orbit_eV": 2.32, "least_direct_gap_with_spin_orbit_eV": 2.52}, "measured": ["The measured optical gap is 2.3 ± 0.1 eV, at room temperature, by diffuse reflectance, on a powder, taken here to be of the form with space group P2_1 (Nguyen et al., Chemical Science, 2022).", "A measured optical gap includes the effect of vibrations, which usually narrow it, by as much as 1 eV in the widest gaps. The exciton's binding lowers it too, and only some calculations include that. It can lie above a calculated one where the gap is indirect or forbidden, or where it is read from a Tauc plot, which depends on the kind of transition that is assumed.", "Measured: band gap 2.3 eV (powder, 295 K, UV-vis diffuse reflectance)."], "structure": {"cell": {"a": 6.69, "b": 7.551, "c": 9.942, "beta": 92.17}, "sites": [["K", "2a", 0.1981, 0, 0.0022], ["Bi", "2a", 0.2931, 0.7408, 0.485], ["P", "2a", 0.187, 0.2894, 0.328], ["P", "2a", 0.2977, 0.5121, 0.2013], ["S", "2a", 0.0741, 0.7033, 0.7521], ["S", "2a", 0.0901, 0.7032, 0.2291], ["S", "2a", 0.1549, 0.4026, 0.5152], ["S", "2a", 0.3265, 0.4279, 0.0159], ["S", "2a", 0.407, 0.1005, 0.3288], ["S", "2a", 0.4492, 0.0897, 0.69]], "relaxed_in": "r²SCAN", "starting_structure": "a measured one from the Crystallography Open Database"}, "ground_state": {"method": "r²SCAN", "program": "dft", "energy_above_hull_meV_per_atom": 0, "band_gap_eV": 2.53, "band_gap_with_spin_orbit_eV": 1.83, "magnetic_order": "none"}, "run_times": {"this_property": ["HSE06 single point with band energies (20 atoms, 24 k-points, bands at 4 k-points): 2.9 min on 32 vCPUs (AMD EPYC).", "HSE06 single point with band energies (20 atoms, 8 k-points, bands at 3 k-points): 76 s on 16 vCPUs (Intel Xeon).", "HSE06+SOC single point with band energies (20 atoms, 8 k-points, bands at 3 k-points): 7.6 min on 32 vCPUs (AMD EPYC).", "Together these used 6.0 vCPU-hours."]}}